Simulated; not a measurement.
{"formula": "Ba2La4CuPtO10", "space_group": "Cmmm", "property": "lattice thermal conductivity", "of": {"temperature_K": 600}, "method": {"name": "the phonons' Boltzmann equation with three-phonon, four-phonon and isotope scattering but none by spins, and wave-like tunnelling between branches, on forces from r²SCAN", "program": "The DFT code, phono3py 4.13 and FourPhonon 1.3, with our own scripts for the force constants", "known_error": "In our test of r²SCAN near 300 K on 7 crystals with such strongly damped phonons, it was typically a factor of 1.4 from the measured value, and mostly too low. None of those was a metal or a magnet, or held hydrogen."}, "notes": ["The crystal is taken as perfectly ordered, and any mixing of its elements on one kind of site, as in a solid solution, would usually lower the conductivity, and greatly if their masses differ widely.", "The conductivity is a mean over directions, for the perfect lattice as it is at 0 K, whether or not that survives to this temperature.", "The force constants were fitted to the forces in 78 randomly displaced supercells, with Born charges found by perturbation theory with PBEsol+U, on the crystal as relaxed in that, with a U of 7 eV on Cu.", "The forces are those of the ferromagnetic state that was calculated, at 0 K. Heat that the spins carry is left out, and so is their scattering of phonons. That scattering would lower the lattice's part, above all where the spins are disordered. In our test at 300 K, MnF₂, MnO and MnTe, and NiO and Fe₂O₃ with a U, came out at 0.7 to 1.4 times their measured conductivities, but Cr₂O₃ at 3.4 times.", "The strongest bonds set the cubic forces' share, which says little of a loosely held atom.", "The carriers' medians are weighted by the heat that each mode carries, and that of the free path needn't be the product of the other two. These medians follow whichever modes still carry the heat, so more scattering can raise them.", "Branches are counted from the lowest at each wavevector.", "The phonons' mesh has 350 wavevectors, and a listed mode's share of the heat is that of all its equivalent wavevectors together. The modes nearest Γ also stand for the longer waves that the mesh misses, so their shares, and those of the lowest frequencies, depend on the mesh. The four-phonon rates are sampled at random, so the lifetime and share of a mode that is scattered mostly that way can be far off.", "Tunnelling between branches is in the conductivity, and is left out of the shares of the heat and of the medians.", "An element's sites are numbered in the order in which the structure lists them.", "The heat capacity and the diffusivity too are the vibrations' alone.", "Wavevectors q are in the reciprocal axes of the conventional cell.", "The values leave out spin–orbit coupling.", "The remaining notes are on the crystal's structure and ground state.", "r²SCAN binds monovalent Cu in oxides too weakly against divalent Cu and the metal, by about 0.1 eV for each Cu atom in our test against measurement. So it makes Cu₂O unstable against CuO and Cu, though the real one is stable.", "r²SCAN can choose the wrong magnetic order, or give one to a crystal that really has none."], "caution": "Some of these results are doubtful; see the notes after them.", "structure": {"cell": {"a": 9.699, "b": 9.761, "c": 5.899}, "sites": [["Ba", "4e", 0.25, 0.25, 0], ["La", "4h", 0.1725, 0, 0.5], ["La", "4j", 0, 0.3229, 0.5], ["Cu", "2a", 0, 0, 0], ["Pt", "2b", 0.5, 0, 0], ["O", "4f", 0.25, 0.25, 0.5], ["O", "8n", 0, 0.1374, 0.2391], ["O", "8o", 0.3561, 0, 0.2441]], "relaxed_in": "r²SCAN", "starting_structure": "a calculated one from the Materials Project"}, "values": {"conductivity_W_per_m_K": 1.6, "conductivity_by_axis_W_per_m_K": {"a": 1.5, "b": 1.5, "c": 1.8}, "isotopically_pure_conductivity_W_per_m_K": 1.6, "conductivity_in_100_nm_grains_W_per_m_K": 1.5, "conductivity_by_axis_within_one_100_nm_grain_W_per_m_K": {"a": 1.4, "b": 1.4, "c": 1.6}, "frequency_below_which_heat_is_carried_in_100_nm_grains_cm-1": {"50%": 66, "90%": 416}, "percent_of_heat_by_the_lowest_three_branches_in_100_nm_grains": 50, "lattice_thermal_diffusivity_mm2_per_s": 0.62, "isochoric_heat_capacity_MJ_per_m3_K": 2.56, "heat_carriers": {"median_free_path_nm": 4.4, "median_speed_km_per_s": 2.4, "median_lifetime_ps": 2.3, "percent_of_heat_capacity_that_carries_half_the_heat": 1.2}, "frequency_below_which_heat_is_carried_cm-1": {"50%": 56, "90%": 393}, "percent_of_heat_by_frequency_cm-1": {"0 to 100": 63, "100 to 200": 17, "200 to 300": 7, "300 to 400": 4, "400 to 500": 4, "500 to 600": 3, "over 600": 3}, "percent_of_heat_by_branch": {"1": 14, "2": 21, "3": 20, "4": 1, "5": 1, "6": 0, "7 to 54": 42}, "modes_that_carry_the_most_heat": [{"branch": 3, "at": "q = (0, 0, 1/7)", "equivalent_wavevectors": 2, "frequency_cm-1": 44, "speed_km_per_s": 5.2, "lifetime_ps": 8.9, "percent_of_heat": 4.5}, {"branch": 3, "at": "q = (1/5, 0, 0)", "equivalent_wavevectors": 2, "frequency_cm-1": 36, "speed_km_per_s": 4.9, "lifetime_ps": 7.9, "percent_of_heat": 2.9}, {"branch": 3, "at": "q = (0, 1/5, 0)", "equivalent_wavevectors": 2, "frequency_cm-1": 35, "speed_km_per_s": 4.8, "lifetime_ps": 7.2, "percent_of_heat": 2.5}, {"branch": 2, "at": "q = (1/5, 1/5, 1/7)", "equivalent_wavevectors": 8, "frequency_cm-1": 36, "speed_km_per_s": 2.6, "lifetime_ps": 7.1, "percent_of_heat": 2.5}, {"branch": 3, "at": "q = (1/5, 1/5, 0)", "equivalent_wavevectors": 4, "frequency_cm-1": 47, "speed_km_per_s": 4.4, "lifetime_ps": 4.7, "percent_of_heat": 2.4}, {"branch": 3, "at": "q = (0, 1/5, 1/7)", "equivalent_wavevectors": 4, "frequency_cm-1": 51, "speed_km_per_s": 4.4, "lifetime_ps": 4.0, "percent_of_heat": 2.3}, {"branch": 3, "at": "q = (1/5, 0, 1/7)", "equivalent_wavevectors": 4, "frequency_cm-1": 54, "speed_km_per_s": 4.5, "lifetime_ps": 3.7, "percent_of_heat": 2.1}, {"branch": 2, "at": "q = (0, 1/5, 1/7)", "equivalent_wavevectors": 4, "frequency_cm-1": 32, "speed_km_per_s": 2.9, "lifetime_ps": 8.5, "percent_of_heat": 2.1}], "heat_capacity_weighted_anharmonic_linewidth_percent_of_frequency": 7.4, "cubic_forces_at_classical_thermal_displacements_percent_of_harmonic": 22, "four_phonon_percent_of_heat_carrying_phonons_scattering": 18, "tunnelling_percent_of_conductivity": 40}, "ground_state": {"method": "r²SCAN", "program": "dft", "energy_above_hull_meV_per_atom": 1, "magnetic_order": "ferromagnetic", "kind_of_order_is_decided_in_this_method": false}, "notes_on_the_results": {"notes": ["The conductivity would be 15% higher without four-phonon scattering, and unchanged in the relaxation-time approximation.", "Our own correction for the longest sound waves, which phono3py's mesh samples poorly, gives 8% of the conductivity.", "The grains' walls are taken to scatter every phonon. The conductivity in grains includes 0.63 W/(m K) of tunnelling, which was calculated again with the walls' scattering added to the modes' widths. The values by axis within one grain include tunnelling.", "Tunnelling isn't calculated again for the mean values without four-phonon scattering and with one isotope of each element, but is held at 0.63 W/(m K).", "By the fitted force constants, the lowest optical mode at Γ is 75 cm⁻¹, with 86% of its kinetic energy on Ba; and the lowest mode of the waves that double the cell, at q = (0, 0, 1/2), is 52 cm⁻¹, with 69% of its kinetic energy on Ba and 27% on La (27% on La2). A mode can be low because its atoms are heavy, so these shares needn't show which atom is held most loosely.", "At 600 K its phonons are strongly damped. Heat then also shifts their frequencies, which is left out, and can change the value by a third or more.", "A separate calculation of its harmonic spectrum, by frozen waves, found no imaginary mode at its own wavevectors.", "The remaining notes are on the crystal's structure and ground state.", "The magnetic order is undecided, since the lowest states are too close to rank with confidence.", "The gap depends on the order: in r²SCAN and on the same k-points, another state, with opposed spins and no net moment, has a gap that is 0.05 eV wider.", "Without a U, the gap in r²SCAN of a compound with moments on an open d shell can be several times too narrow."]}, "run_times": {"this_property": ["Drawing of randomly displaced supercells: 3 s on 4 vCPUs (Intel Xeon).", "r²SCAN single point, 82 runs (spin-polarised): from 20 s (54 atoms, 2×2×2 k-mesh) to 94 s (90 atoms, 12 k-points) on 16 vCPUs (AMD EPYC), summing to 62 min.", "PBEsol+U single point, 5 runs (18 atoms, spin-polarised): from 10 s (24 k-points, light settings) to 37 s (144 k-points) on 4 vCPUs (AMD EPYC), summing to 91 s.", "PBEsol+U search for the lowest filling of the orbitals, 2 runs (18 atoms, 3×3×3 k-mesh, spin-polarised, light settings): 12 to 13 s each on 4 vCPUs (AMD EPYC).", "PBEsol+U relaxation (18 atoms, 32 k-points, spin-polarised, 6 steps): 34 s on 4 vCPUs (AMD EPYC).", "PBEsol+U single point with band energies, 2 runs (18 atoms, 144 k-points, spin-polarised): 19 s (bands at 43 k-points) and 26 s (bands at 55 k-points) on 16 vCPUs (AMD EPYC).", "PBEsol+U DFPT permittivity and Born charges with their ground state (18 atoms, 96 k-points, further k-points of its own for the field's response, spin-polarised): 62 s on 16 vCPUs (AMD EPYC).", "phono3py and FourPhonon, phonon Boltzmann transport with three-phonon scattering and randomly sampled four-phonon processes, after a fit of force constants to given forces (18 atoms, 350 three-phonon q-points): 2.9 min on 16 vCPUs (AMD EPYC).", "Together these used 18 vCPU-hours."]}}